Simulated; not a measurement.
{"formula": "YAg3Ti4O12", "space_group": "Im-3", "property": "plasma frequency and Fermi velocity", "method": {"name": "r²SCAN", "program": "The DFT code and BoltzTraP2 26.3.1", "known_error": "In our tests on 28 metals, its plasma frequencies missed the measured ones by 13% in the median and were mostly too high, most of all in the magnets Fe and FeSn, at 1.7 and 2.6 times the measured."}, "notes": ["BoltzTraP2 interpolated the bands from 57 irreducible k-points. The sums over the Fermi surface are at 300 K, without spin–orbit coupling. The plasma frequency is Drude's, unscreened. All electrons are taken to have one mean free path λ, which isn't calculated. Correlations that make electrons heavier are left out.", "These are the figures of the magnetic order that is given, and can change much with that order.", "The remaining notes are on the crystal's structure and ground state.", "Without a U, r²SCAN can turn an insulating oxide or halide with moments into a metal.", "r²SCAN can give a metal moments that are too large, or that the real one lacks, and can choose the wrong order."], "structure": {"cell": {"a": 7.594}, "sites": [["Ag", "6b", 0, 0.5, 0.5], ["Y", "2a", 0, 0, 0], ["Ti", "8c", 0.25, 0.25, 0.25], ["O", "24g", 0, 0.1917, 0.2805]], "relaxed_in": "r²SCAN", "starting_structure": "a calculated one from the Open Quantum Materials Database"}, "values": {"plasma_frequency_eV": 1.53, "rms_fermi_velocity_1e5_m_per_s": 2.03, "resistivity_times_mean_free_path_1e-16_ohm_m2": 43.0, "spin_polarisation_of_current_percent": -100}, "ground_state": {"method": "r²SCAN", "program": "dft", "energy_above_hull_meV_per_atom": 44, "magnetic_order": "ferromagnetic"}, "notes_on_the_results": {"notes": ["The mean plasma frequency is 0.00 eV for the majority spin and 1.53 eV for the minority spin, which add in squares. In these sums the two spins have 0.00 and 0.24 states per eV and atom. With one relaxation time, the current's spin polarisation is 100%, in favour of the minority spin.", "The remaining notes are on the crystal's structure and ground state.", "The ground state's Fermi level lies about 0.4 eV below a gap of about 0.8 eV, with 2 holes between them for every 20 atoms."]}, "run_times": {"this_property": ["r²SCAN single point with band energies, 3 runs (20 atoms, 8×8×8 k-mesh, spin-polarised): from 14 s (bands at 24 k-points) to 42 s (bands at 320 k-points) on 16 vCPUs (AMD EPYC), summing to 75 s.", "BoltzTraP2, band interpolation and Boltzmann transport, 2 runs (20 atoms, 6 bands): 4 s (24 irreducible k-points) and 4 s (57 irreducible k-points) on 4 vCPUs (AMD EPYC).", "Together these used 21 vCPU-minutes."]}}